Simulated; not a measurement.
{"molecule": "InHMe2", "what": "The cross section and rate for the ionisation of hydridodimethylindium by electrons, with its polarisability, in the gas", "formula": "C2H7In", "ligands": {"Me": "methyl"}, "about": "Each species is calculated as one molecule in vacuum, in its lowest form found. Molecules are chosen to fill series, and some have never been made.", "series": ["The ions of MHMe2, in the gas", "The ions of InMe2X, in the gas", "The ions of InHX2, in the gas", "The ions of InH₃₋ₙMeₙ, in the gas", "The ions of InHMeₙ, in the gas"], "method": {"structure": "The lowest form found of the neutral, a singlet, from starts that the learned potential OrbMol-v2 proposed. It was relaxed in ωB97X-D3(BJ), in PySCF.", "cross_section": "The binary-encounter-Bethe (BEB) model of Kim and Rudd (Phys. Rev. A 50, 3954), a formula with no fitted constant, on the binding and kinetic energies of Hartree–Fock orbitals from PySCF 2.15.1. Those are in def2-TZVP. The level with the largest share (100%) of the orbital that ωB97X-D3(BJ)'s ion lacks is moved to ωB97M-V's vertical ionisation energy, as is any that lies above that, and the others keep Hartree–Fock's energies, which are often too deep. The rates depend strongly on those levels, so they're rougher than the peak. It's the total over all the ions that a collision gives, but leaves out excitation followed by autoionisation. Orbitals of like energies are listed together. Atoms beyond Ne have that basis uncontracted, and SBKJC core potentials, after Huo and Kim (Chem. Phys. Lett. 319, 576). Ionisation from those cores is left out.", "on_G₀W₀'s_levels": "The same sum, on ωB97X-D3(BJ)'s orbitals in that basis, with their binding energies from PySCF's G₀W₀ (density-fitted, by analytic continuation), and with no level moved. Each estimates a band of the photoelectron spectrum, without spin–orbit coupling, though beyond about 20 eV a real band often breaks up into satellites. Levels that DFT puts deeper than 40 eV only keep DFT's energies, and are marked so. A level's make-up is Löwdin's, in the free atoms' orbitals.", "dipole_and_polarisability": "ωB97M-V without its VV10 term, in PySCF, with all electrons in x2c-TZVPPall and diffuse functions. The polarisability is the electronic part alone, from the dipole in small static fields."}, "checks_against_measurements": ["On 13 measured peak cross sections of main-group molecules (etchants, CO2 and halides of Si, Ga, Ge and Sn), BEB on Hartree–Fock's levels is off by a mean of 1.54 Å² (20.6%), and it misses the limits that were set beforehand (20% in values, 50% in their differences, and 85% of those with the right sign). Its mean signed error is -9.8%, and its largest is 3.71 Å². Its differences between related molecules are 38% off, and 10 of the 11 that are clearly not zero have the right sign. On those 13, BEB on G₀W₀'s levels is off by 22.7%, and misses the limits too. On 7 more (alcohols, oxides of nitrogen and C2H2), which are too few to judge, the two are off by 12.5% and 20.6%, or 16.1% and 19.5% with a rough value for SiMe4.", "The rates, and the cross sections away from the peak, aren't checked.", "On 240 measured photoelectron bands up to 20 eV, of 50 small closed-shell molecules with no metal (matched in order), G₀W₀ is off by a mean of 0.24 eV (1.6%) and at most 1.0 eV, which passes the limit of 3% that was set beforehand. On 58 measured first bands of closed shells, many with heavy atoms, G₀W₀ is off by a mean of 0.15 eV (1.3%) and at most 0.5 eV, which passes the limit of 3% that was set beforehand. Radicals' aren't checked.", "On 16 measured polarisabilities (of hydrides, halides, three metallocenes and OsO4), ωB97M-V is off by a mean of 0.31 Å³ (3.6%), which passes the limit of 6% that was set beforehand, as do its trends. It had no case like this one, so this counts as unchecked."], "vertical_ionisation_energy_eV": {"ωB97M-V": 9.36, "PBE0-D3(BJ)": 9.14, "r²SCAN-D4": 9.01, "B2GP-PLYP-D3(BJ)": 9.25, "CCSD(T)": 9.37}, "Hartree–Fock_orbitals_[binding_eV,kinetic_eV,electrons]": [[9.9, 31.1, 2, "moved to the ionisation energy"], [10.3, 24.1, 2], [14.1, 20.4, 2], [14.6, 25.5, 8], [24.5, 41.3, 4], [27.5, 118.0, 10], [96.8, 89.6, 6], [144.1, 59.7, 2], [304.7, 435.9, 4]], "BEB_cross_section_Å²": {"10 eV": 0.0997, "12 eV": 0.68, "15 eV": 1.68, "20 eV": 4.19, "30 eV": 7.4, "50 eV": 10.1, "70 eV": 10.7, "100 eV": 10.3, "200 eV": 8.29, "500 eV": 4.97, "1000 eV": 3.06}, "its_peak": {"eV": 73, "Å²": 10.7}, "BEB_rate_coefficient_for_Maxwellian_electrons_m³_per_s": {"kT = 2 eV": {"value": 3.3e-16, "with_the_methods'_highest_and_lowest_ionisation_energies": [3.3e-16, 3.8e-16]}, "kT = 3 eV": {"value": 2.5e-15, "with_the_methods'_highest_and_lowest_ionisation_energies": [2.5e-15, 2.7e-15]}, "kT = 5 eV": {"value": 1.5e-14, "with_the_methods'_highest_and_lowest_ionisation_energies": [1.5e-14, 1.6e-14]}, "kT = 10 eV": {"value": 7.6e-14, "with_the_methods'_highest_and_lowest_ionisation_energies": [7.6e-14, 7.8e-14]}}, "on_G₀W₀'s_levels": {"G₀W₀_levels_[binding_eV,kinetic_eV,electrons,make-up]": [[9.5, 32.3, 2, "77% C 2p"], [9.9, 25.2, 2, "44% H 1s, 32% C 2p"], [13.8, 21.7, 2, "37% C 2p, 31% H 1s"], [13.8, 26.0, 8, "57% C 2p, 36% H 1s"], [21.6, 45.8, 4, "44% C 2s, 36% H 1s"], [24.1, 114.9, 10, "94% In 4d"], [84.7, 89.9, 6, "100% In 4p", "DFT's"], [127.8, 60.5, 2, "99% In 4s", "DFT's"], [278.9, 435.5, 4, "99% C 1s", "DFT's"]], "BEB_cross_section_Å²": {"10 eV": 0.0971, "12 eV": 0.725, "15 eV": 2.0, "20 eV": 4.65, "30 eV": 8.23, "50 eV": 11.1, "70 eV": 11.6, "100 eV": 11.3, "200 eV": 9.01, "500 eV": 5.4, "1000 eV": 3.31}, "its_peak": {"eV": 72, "Å²": 11.6}, "BEB_rate_coefficient_for_Maxwellian_electrons_m³_per_s": {"kT = 2 eV": 3.6e-16, "kT = 3 eV": 2.8e-15, "kT = 5 eV": 1.7e-14, "kT = 10 eV": 8.4e-14}, "agreement": "Its first level, at 9.46 eV, is 1% above ωB97M-V's vertical ionisation energy without its spin–orbit shift. Its peak is 9% above that on Hartree–Fock's levels, and its rate at kT = 3 eV is 11% above theirs."}, "in_ωB97M-V": {"dipole_moment_D": 0.55, "mean_polarisability_Å³": 9.74}, "atoms_in_ωB97X-D3(BJ)_Å": "In 0.000 0.000 0.000; H -0.784 -0.797 -1.322; C -1.088 1.366 1.255; H -1.027 1.046 2.299; H -0.641 2.362 1.196; H -2.138 1.438 0.973; C 2.086 -0.377 0.369; H 2.436 0.118 1.276; H 2.683 -0.019 -0.473; H 2.268 -1.450 0.462", "run_times": ["ωB97X-D3(BJ) relaxations of a neutral species, with its vibrations, and its single points in four functionals and with spin–orbit coupling, and its ions at that structure, its Hartree–Fock orbitals and its dipole in small fields, in PySCF (10 atoms): 436 s on 4 vCPUs (AMD EPYC).", "ωB97X-D3(BJ) single points of a neutral and its cation, with the neutral's Hartree–Fock orbitals and G0W0 levels, in PySCF (10 atoms): 37 s on 4 vCPUs (AMD EPYC)."]}